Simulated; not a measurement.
{"formula": "K3FeO4", "space_group": "Pnma", "property": "a calculation that gave no result", "of": {"calculation": "magnetocrystalline anisotropy", "settings": {"functional": "r2SCAN", "self-consistent": false}}, "method": {"name": "magnetocrystalline anisotropy, for the crystal as relaxed in r²SCAN+U (U = 2.5 eV on Fe)", "program": "dft"}, "notes": ["The remaining notes are on the crystal's structure and ground state.", "In our tests on oxides, the gap in r²SCAN with a U missed measured ones by 0.5 eV on average, and was about as often too wide as too narrow.", "r²SCAN+U can choose the wrong magnetic order, or give one to a crystal that really has none."], "caution": "The crystal's structure or ground state is in some doubt; see the notes after the results.", "structure": {"cell": {"a": 7.643, "b": 9.036, "c": 7.786}, "sites": [["K", "4c", 0.1703, 0.25, 0.0571], ["K", "8d", 0.0355, 0.5354, 0.2807], ["Fe", "4c", 0.2269, 0.25, 0.5079], ["O", "4c", 0.0216, 0.25, 0.4233], ["O", "4c", 0.214, 0.25, 0.7255], ["O", "8d", 0.185, 0.5786, 0.9581]], "relaxed_in": "r²SCAN+U (U = 2.5 eV on Fe)", "starting_structure": "a measured one from the Crystallography Open Database"}, "ground_state": {"method": "r²SCAN+U", "program": "dft", "energy_above_hull_meV_per_atom": 3, "magnetic_order": "ferromagnetic", "kind_of_order_is_decided_in_this_method": false}, "notes_on_the_results": {"notes": ["The anisotropy is not settled, since the spins' response to spin–orbit coupling comes out unstable. An unstable response may be the method's fault, or the calculated collinear order may be no minimum.", "The remaining notes are on the crystal's structure and ground state.", "The magnetic order is undecided, since the lowest states are too close to rank with confidence.", "The gap depends on the order: in r²SCAN+U and on the same k-points, another state, with opposed spins and no net moment, has a gap that is 0.13 eV wider."]}, "run_times": {"this_calculation": ["r²SCAN single point with force-theorem magnetic anisotropy, stopped by an error, 3 runs (32 atoms, 36 k-points, spin-polarised): 87 s to 3.4 min each on 16 vCPUs (AMD EPYC), summing to 6.5 min."]}}